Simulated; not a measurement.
{"formula": "C5H10N2O2", "space_group": "P2_1/c", "property": "electric field gradients and quadrupole couplings", "method": {"name": "r²SCAN+rVV10", "program": "dft", "known_error": "In our tests on 74 crystals, 83 quadrupole couplings of various elements lay typically 10% from the measured ones, and within 25% four times in five, though small ones can be far off."}, "notes": ["The gradients are for atoms at rest. Vzz is the tensor's principal value of largest size. A coupling is the size of eQVzz/h, for the isotope's tabulated quadrupole moment Q (Stone, IAEA, INDC(NDS)-0833, 2021). A site's number counts its element's sites in the structure's order.", "Our tests had no ²H, and no ¹⁴N in a molecule. Where water or a CH₃, NH₃ or NH₄ group turns, a measured coupling is an average, and can be far smaller.", "The remaining notes are on the crystal's structure and ground state.", "In a crystal of molecules, the gap in r²SCAN+rVV10 was typically 35 to 45% narrower than by G₀W₀ in our tests."], "values": {"sites": {"C1": {"Vzz_1e21_V_per_m2": 0.6, "asymmetry": 0.41}, "C2": {"Vzz_1e21_V_per_m2": 1.11, "asymmetry": 0.6}, "C3": {"Vzz_1e21_V_per_m2": 3.8, "asymmetry": 0.3}, "C4": {"Vzz_1e21_V_per_m2": -1.0, "asymmetry": 0.22}, "C5": {"Vzz_1e21_V_per_m2": 3.8, "asymmetry": 0.3}, "H1": {"Vzz_1e21_V_per_m2": 2.8, "asymmetry": 0.03, "isotope": "2H", "quadrupole_coupling_size_MHz": 0.193, "highest_NQR_line_MHz": 0.146}, "H2": {"Vzz_1e21_V_per_m2": 2.79, "asymmetry": 0.03, "isotope": "2H", "quadrupole_coupling_size_MHz": 0.193, "highest_NQR_line_MHz": 0.146}, "H3": {"Vzz_1e21_V_per_m2": 3.07, "asymmetry": 0.17, "isotope": "2H", "quadrupole_coupling_size_MHz": 0.212, "highest_NQR_line_MHz": 0.168}, "H4": {"Vzz_1e21_V_per_m2": 2.79, "asymmetry": 0.02, "isotope": "2H", "quadrupole_coupling_size_MHz": 0.193, "highest_NQR_line_MHz": 0.145}, "H5": {"Vzz_1e21_V_per_m2": 3.16, "asymmetry": 0.18, "isotope": "2H", "quadrupole_coupling_size_MHz": 0.219, "highest_NQR_line_MHz": 0.174}, "H6": {"Vzz_1e21_V_per_m2": 2.7, "asymmetry": 0.03, "isotope": "2H", "quadrupole_coupling_size_MHz": 0.187, "highest_NQR_line_MHz": 0.142}, "H7": {"Vzz_1e21_V_per_m2": 2.77, "asymmetry": 0.03, "isotope": "2H", "quadrupole_coupling_size_MHz": 0.191, "highest_NQR_line_MHz": 0.145}, "H8": {"Vzz_1e21_V_per_m2": 3.04, "asymmetry": 0.18, "isotope": "2H", "quadrupole_coupling_size_MHz": 0.21, "highest_NQR_line_MHz": 0.167}, "H9": {"Vzz_1e21_V_per_m2": 2.56, "asymmetry": 0.0, "isotope": "2H", "quadrupole_coupling_size_MHz": 0.177, "highest_NQR_line_MHz": 0.133}, "H10": {"Vzz_1e21_V_per_m2": 3.03, "asymmetry": 0.17, "isotope": "2H", "quadrupole_coupling_size_MHz": 0.209, "highest_NQR_line_MHz": 0.166}, "O1": {"Vzz_1e21_V_per_m2": -13.2, "asymmetry": 0.54, "isotope": "17O", "quadrupole_coupling_size_MHz": 8.2, "highest_NQR_line_MHz": 2.34}, "O2": {"Vzz_1e21_V_per_m2": -13.5, "asymmetry": 0.53, "isotope": "17O", "quadrupole_coupling_size_MHz": 8.35, "highest_NQR_line_MHz": 2.39}, "N1": {"Vzz_1e21_V_per_m2": -5.6, "asymmetry": 0.38, "Vzz_axis": "at 88° to the line to its nearest atom, an H", "isotope": "14N", "quadrupole_coupling_size_MHz": 2.77, "highest_NQR_line_MHz": 2.34}, "N2": {"Vzz_1e21_V_per_m2": -5.33, "asymmetry": 0.41, "Vzz_axis": "at 89° to the line to its nearest atom, an H", "isotope": "14N", "quadrupole_coupling_size_MHz": 2.64, "highest_NQR_line_MHz": 2.25}}}, "structure": {"cell": {"a": 6.384, "b": 9.417, "c": 11.885, "beta": 114.98}, "sites": [["C", "4e", -0.0005, 0.032, 0.1934], ["C", "4e", 0.2402, 0.5014, 0.7918], ["C", "4e", 0.3333, 0.5506, 0.1277], ["C", "4e", 0.426, 0.0846, 0.2727], ["C", "4e", 0.4299, 0.0474, 0.1488], ["H", "4e", 0.0158, 0.509, 0.4], ["H", "4e", 0.044, 0.644, 0.3042], ["H", "4e", 0.0319, 0.6396, 0.0101], ["H", "4e", 0.1296, 0.0319, 0.7923], ["H", "4e", 0.2562, 0.7614, 0.0953], ["H", "4e", 0.2505, 0.0219, 0.3842], ["H", "4e", 0.2781, 0.6143, 0.7899], ["H", "4e", 0.4086, 0.257, 0.0986], ["H", "4e", 0.3938, 0.1985, 0.2746], ["H", "4e", 0.4562, 0.1328, -0.0006], ["O", "4e", 0.2707, 0.0745, 0.5995], ["O", "4e", 0.4384, 0.5789, 0.6201], ["N", "4e", 0.1952, 0.6603, 0.0754], ["N", "4e", 0.4313, 0.155, 0.0771]], "relaxed_in": "r²SCAN+rVV10", "starting_structure": "a measured one from the Crystallography Open Database"}, "ground_state": {"method": "r²SCAN+rVV10", "program": "dft", "energy_above_hull_meV_per_atom": 77, "magnetic_order": "none"}, "notes_on_the_results": {"notes": ["By Löwdin's projections, N1's p orbital along the axis of Vzz holds 1.61 electrons, and the two across it 1.30 each on average; N2's p orbital along the axis of Vzz holds 1.60 electrons, and the two across it 1.31 each on average. These counts move charge from anions to cations, so they compare only between sites with like neighbours, and to about 0.03 electron. In our tests such counts followed large changes of a gradient, but not always those of about 10%.", "The remaining notes are on the crystal's structure and ground state.", "Its volume ends 5% smaller than in the measured structure from which it began. The calculation leaves out thermal and zero-point expansion."]}, "run_times": {"this_property": ["r²SCAN+rVV10 single point with electric field gradients (76 atoms, 60 k-points): 17 s on 16 vCPUs (AMD EPYC).", "r²SCAN+rVV10 single point (76 atoms, 60 k-points): 42 s on 16 vCPUs (Intel Xeon).", "Together these used 16 vCPU-minutes."]}}